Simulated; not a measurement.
{"step": "CCHCHCO* → CCHCHC* + O*", "face": "Ir(100)", "about": "Part of a network of reactions for the thermal atomic layer deposition of Ir on itself. The slab was cut from the crystal at rev-vdW-DF2's lattice (a = 3.859 Å), and is 7.7 Å thick, with its lowest 60% of atoms held. In rev-vdW-DF2 its surface energy is 22% above that of the lowest face that was tried, (111). In rev-vdW-DF2's tests of this slab with Cl, CO and an adatom, a finer k-mesh than the energies' moved an energy of adsorption by up to 0.009 eV (0.5%), a wider cell (where the site was the same) by 0.02 eV (0.9%), and more held layers by 0.06 eV (3.3%), where the percentages are of those energies' mean size. This face is as it was cut. A real clean Ir(100) takes on a denser, nearly hexagonal top layer, which many adsorbates undo, and which wasn't calculated.", "method": "Plane-wave PAW DFT in our DFT code. rev-vdW-DF2 made the structures and vibrations, from starts that learned potentials proposed, and r²SCAN+rVV10, optB88-vdW and RPBE are single points on those structures. optB88-vdW is close kin to rev-vdW-DF2, so their agreement shows little, and RPBE has no dispersion, so it binds large fragments too weakly. A star marks what is adsorbed. Each fragment is alone in its cell on a clean face, where a film that grows is crowded and rough. Energies are electronic, with no zero-point energy unless they say so. The slab is Ir80, with its lowest 48 atoms held, in a cell of 1.19 nm² by 25 Å, with a dipole correction. Its k-mesh is 2×2 shifted for structures and 3×3 shifted for energies, which are extrapolated from a Gaussian smearing of 0.2 eV. Each energy had a search for lower electronic states. rev-vdW-DF2's also tested for a magnet, and the other methods have spin only where it found one. Wavenumbers are with the slab held still, so by the reduced mass the stretch of a bond to one of its atoms is too low, by up to about half where that atom is much the lighter. Reactants and products are each at their lowest found, and apart, from runs that aren't among those timed here. Atoms count as bonded within 1.22 times the sum of their covalent radii plus 0.1 Å, and hollows of different stacking aren't told apart.", "search": "The learned potential PET-MAD began 18 scans and 40 guesses with the bonds half made, and refined the lowest, which it also tried at 24 other places. Another learned potential climbed from 32 copies of the lowest tops. DFT tried 3 of the lowest paths, and a lower one may exist. Moves between sites and conformers are taken to be faster than the step. One calculator jumped between all these structures, which is the likely cause of any warning on its trajectory's energy.", "known_errors": ["Against 15 barriers of small molecules on Ru, Rh, Ir and NiAl, derived from measurements (three are those of functionals that match molecular beams, one of them RPBE), the mean absolute error was 0.41 eV (46% of the mean size) in rev-vdW-DF2, 0.50 (55%) in r²SCAN+rVV10, 0.35 (39%) in optB88-vdW and 0.16 (18%) in RPBE. On average rev-vdW-DF2 put the 7 from the gas 0.56 eV (77%) too low, the 5 splittings on the surface 0.29 eV (31%) too low and the 3 recombinations 0.28 eV (22%) too high. In rev-vdW-DF2, 29 differences between them of over 0.2 eV (0.87 on average) were 58% off, and 86% had the right sign. So rev-vdW-DF2 missed our pass mark (0.2 eV and 25%, with differences under 50% off and 85% right in sign). RPBE met it. Trends between faces are barely tested. No measured case had a halogen, a precursor or a large ligand, or was on Mo or a silicide.", "A random 162 steps were searched again on PET-MAD alone, about three times as hard and from another seed. In rev-vdW-DF2 its top was over 0.1 eV lower (about 14% of a typical barrier) in 24, and that much higher in 11. Only 10 of the lower ones were converged saddles that lead to the products, and those were at most 0.5 eV lower.", "As a test of the program alone, VASP made r²SCAN+rVV10 single points on the same structures for 1099 steps of smaller fragments without spin. Its barriers differed from our DFT code's by a mean 0.004 eV (0.6% of their mean size), and by at most 0.03."], "outcome": "The top is a saddle that was converged on DFT's forces, with a negative curvature along its mode. DFT relaxations from its two sides gave the structures before and after it. Those could stop at 0.05 eV/Å, so either may be a shelf and no true minimum.", "top_above_the_reactants_eV": {"rev-vdW-DF2": 1.1, "r²SCAN+rVV10": 1.06, "optB88-vdW": 1.13, "RPBE": 1.36, "range": "0.30 eV, 26% of their mean size (0.07 eV without RPBE)"}, "reaction_energy_eV": {"rev-vdW-DF2": 0.09, "r²SCAN+rVV10": -0.03, "optB88-vdW": 0.21, "RPBE": 0.31, "range": "0.34 eV, 213% of their mean size (0.24 eV without RPBE)", "signs": "too near zero to tell"}, "rates": {"about": "By transition-state theory, at kT/h over the highest in free energy of the top and the two sides, with no tunnelling, diffusion or count of equivalent paths. Where two fragments meet, a constant is per site, and is to be multiplied by both coverages. The adsorbate's atoms vibrate harmonically on a rigid slab, with imaginary modes and those under 50 cm⁻¹ raised to that, which understates the entropy of what is loosely bound.", "°C": [200, 300, 400], "forward": {"rev-vdW-DF2_zero_point_change_to_the_top_eV": -0.07, "rev-vdW-DF2_prefactor_over_the_top_at_300_°C_per_s": "2.0e+12", "log10_rate_constant_per_s": {"rev-vdW-DF2": [1.2, 3.2, 4.6], "r²SCAN+rVV10": [1.7, 3.6, 4.9], "optB88-vdW": [1.0, 3.0, 4.4], "RPBE": [-1.5, 0.9, 2.7], "range": [3.2, 2.7, 2.2], "range_without_RPBE": [0.7, 0.6, 0.5]}}, "backward": {"rev-vdW-DF2_zero_point_change_to_the_top_eV": -0.01, "rev-vdW-DF2_prefactor_over_the_top_at_300_°C_per_s": "2.6e+12", "log10_rate_constant_per_s": {"rev-vdW-DF2": [1.8, 3.6, 4.9], "r²SCAN+rVV10": [1.0, 3.0, 4.4], "optB88-vdW": [2.7, 4.4, 5.6], "RPBE": [1.4, 3.3, 4.7], "range": [1.7, 1.4, 1.2], "range_without_RPBE": [1.7, 1.4, 1.2]}}}, "in_rev-vdW-DF2": {"apart": {"CCHCHCO*": "C to 4 Ir; C to 1 Ir; O to 1 Ir", "CCHCHC*": "C to 2 Ir; C to 1 Ir (×2); C to 4 Ir", "O*": "O to 2 Ir"}, "along_the_path": {"before": {"eV_against_the_top_on_the_structures_mesh": -0.95, "parting_C6–O7_Å": 1.38, "bonded": "C to 2 Ir (×2); C to 1 Ir (×2); O to 2 Ir"}, "top": {"eV_against_the_top_on_the_structures_mesh": 0.0, "parting_C6–O7_Å": 2.13, "bonded": "C to 2 Ir (×2); C to 1 Ir (×2); O to 2 Ir"}, "after": {"eV_against_the_top_on_the_structures_mesh": -0.26, "parting_C6–O7_Å": 2.93, "bonded": "C to 2 Ir (×2); C to 1 Ir (×2); O to 2 Ir"}}, "at_the_top": {"bonds_to_the_slab_Å": {"C1–Ir(s)": [1.87, 2.01], "C2–Ir(s)": [2.3], "C4–Ir(s)": [2.19], "C6–Ir(s)": [1.89, 2.05], "O7–Ir(s)": [1.98, 2.01]}, "own_bonds_Å": {"C1–C2": 1.41, "C2–H3": 1.09, "C2–C4": 1.49, "C4–H5": 1.09, "C4–C6": 1.42}, "bader_charge_e": -1.14, "bader_charges_e": {"C1": -0.33, "C2": -0.03, "H3": 0.1, "C4": -0.04, "H5": 0.1, "C6": -0.21, "O7": -0.73}, "work_function_eV": {"clean": 5.81, "with_it": 5.29}, "d_band_centre_of_the_bonded_atoms_when_clean_eV": -2.02, "largest_move_of_a_slab_atom_Å": 0.2, "wavenumbers_cm-1": "297i 204 276 341 367 390 422 457 477 509 526 674 768 839 947 1160 1164 1276 1369 3053 3068", "structure_Å": "C1 0.00 0.00 1.41; C2 -0.95 0.69 2.20; H3 -1.46 0.18 3.02; C4 -0.98 2.17 2.16; H5 -1.55 2.70 2.93; C6 0.00 2.82 1.38; O7 -0.12 4.95 1.44; Ir(s) -1.57 -0.17 0.16; Ir(s) 1.35 -0.18 0.13; Ir(s) -1.59 2.60 0.10; Ir(s) 1.36 2.59 0.09; Ir(s) -1.52 5.31 0.09; Ir(s) 1.32 5.31 0.09"}}, "run_times": ["a search for a fragment's poses with the learned potential PET-MAD (87 atoms): 1,590 s on 16 vCPUs (Intel Xeon).", "a search for a step's saddles with the learned potential PET-MAD (87 atoms): 360 s on 16 vCPUs (AMD EPYC).", "rev-vdW-DF2 search for a saddle and its ends in our DFT code, with the learned potential PET-MAD choosing the steps, 2 runs (87 atoms): 453 to 1,189 s each on 16 vCPUs (AMD EPYC, Intel Xeon).", "rev-vdW-DF2 relaxation of a slab in our DFT code (80 atoms): 58 s on 16 vCPUs (Intel Xeon).", "rev-vdW-DF2 single point on a slab in our DFT code, with a search for lower electronic states, 3 runs (80 to 87 atoms): 29 to 641 s each on 16 vCPUs (AMD EPYC).", "r²SCAN+rVV10 single point on a slab in our DFT code, with a search for lower electronic states, 2 runs (80 to 87 atoms): 193 to 311 s each on 16 vCPUs (AMD EPYC).", "optB88-vdW single point on a slab in our DFT code, with a search for lower electronic states, 2 runs (80 to 87 atoms): 49 to 100 s each on 16 vCPUs (AMD EPYC, Intel Xeon).", "RPBE single point on a slab in our DFT code, with a search for lower electronic states, 2 runs (80 to 87 atoms): 56 to 110 s each on 16 vCPUs (AMD EPYC, Intel Xeon).", "searches for saddles and their ends with a learned potential, and not DFT (87 atoms): 20 s on one shared H100.", "rev-vdW-DF2 force constants of an adsorbate by finite differences in our DFT code, 2 runs (87 atoms): 407 to 782 s each on 16 vCPUs (AMD EPYC, Intel Xeon)."]}